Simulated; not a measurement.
{"material": "amorphous Hf₀.₇Sn₀.₃O₂ on Si", "family": "amorphous insulators on silicon, germanium and other cubic channels", "design": {"channel": "Si", "host": "Hf", "guest": "Sn", "share": 0.3, "nitrogen": 0}, "what": "one periodic stack of amorphous Hf₀.₇Sn₀.₃O₂ and Si(001), with two interfaces", "formula": "Hf26Sn11O90Si88", "method": "A stack is periodic, with two abrupt interfaces on Si(001), and has no native oxide, interlayer, hydrogen or fixed charge. The insulator has just enough extra anions to take the electrons of the faces' cut bonds. The insulator was melted and quenched between the faces by the learned potential PET-MAD, with every mass set to 25 u, under restraints that keep the channel whole, its back bonds free of anions, the anions apart and the film unpolarised. Then r²SCAN relaxed it for up to about eight steps at one k-point, with the channel's inner planes held, and lined up the two sides by the potentials at their atoms. The insulator's edges are medians over 6 cells of the glass alone, which PET-MAD quenched and r²SCAN relaxed. They are from PBE0 with 1/ε∞ of exact exchange, in one snapshot of PET-MAD's zero-point and 300 K vibrations. The channel's edges are HSE06's at r²SCAN's lattice, with the valence edge raised as spin–orbit coupling raises r²SCAN's. The code is our DFT code, but for the channel's lattice and spin–orbit shift and the glass's ε∞, which are VASP's.", "check_against_measurements": {"summary": "This method failed its check, against internal photoemission from one group on 12 channels and photoemission from seven groups on silicon. Between channels, a change in the insulator's conduction edge over the channel's valence edge was 0.68 eV off (root mean square), where 0.5 was allowed and predicting no change gives 0.70. A change of insulator was 0.69 eV off for electrons, against 0.64, and 0.87 for holes, against 0.92. Without silica, both were about twice as far off as predicting no change. Against internal photoemission, the conduction edges of insulators other than silica lay 0.5 eV too low on silicon, on average, and 0.5 eV too high on germanium. Barriers for holes were 0.7 eV too high on average, and Al₂O₃'s and HfO₂'s on silicon 0.9 to 2.3 eV too high. Nine of the alloy channels weren't compared, SiGe among them. The channel's gap, which the barrier for electrons subtracts, is unchecked, as are the density, the permittivity and the bonds.", "properties": {}}, "caveats": ["The potential feels no long-range field, and it sets where the ions near the interface end up, and so the interface's dipole. Melting eight pairs again in r²SCAN moved their mean barriers by up to 0.7 eV, and the standard errors leave that out.", "A stack has a gap if r²SCAN gives it over 0.3 eV at its one k-point. The others are averaged in, and the mean is unsound if they are the majority.", "By our own rule, a cell is partly crystallised if its cations' strongest Bragg peak is over half a perfect crystal's. Glassy ones have 0.15 to 0.4 of it, and some lie between.", "The hybrid's gaps of these glasses can miss those of real films by about 2 eV either way. Silica's is 9.9 eV against a measured 8.9 (Afanas'ev and Stesmans, 2000)."], "against_photoemission": "This very pair wasn't compared. In the check's HfO₂ on Si, the insulator's conduction edge over the channel's valence edge is 0.65 eV below the median of 3 series of measurements (whose values span 0.1 eV), and the barrier for holes is 1.12 eV above the median of 6 series of measurements (whose values span 0.6 eV). In the check's Hf₀.₇Si₀.₃O₂ on Si, the insulator's conduction edge over the channel's valence edge is 0.37 eV below the median of 2 series of measurements (whose values span 0.5 eV), and the barrier for holes is 1.20 eV above the median of 2 series of measurements (whose values span 0.6 eV). In the check's Hf₀.₉Si₀.₁O₂ on Si, the insulator's conduction edge over the channel's valence edge is 0.25 eV below one group's measured value, and the barrier for holes is 0.63 eV above one group's measured value. This design may miss by another amount.", "this_stack": {"electron_barrier_ev": 1.527, "hole_barrier_ev": 2.325, "r2scan_gap_at_one_k_point_ev": 0.036}, "mean_of_all_stacks": {"electron_barrier_ev": 1.058, "hole_barrier_ev": 2.794, "percent_with_a_gap": 60.0}, "partly_crystallised": false, "strongest_bragg_peak_of_the_cations": 0.241, "mean_atom_of_the_channel_faces": {"bonds_to_insulator_anions": 2.125, "bonds_to_insulator_cations": 0.0, "bonds_along_the_face": 0.0, "share_with_under_four_bonds": 0.0}, "largest_force_left_ev_angstrom": 0.092, "quench_ps": 13.8, "structure_from_learned_potential": {"lattice_angstrom": [[10.88, 0.0, 0.0], [0.0, 10.88, 0.0], [0.0, 0.0, 30.949]], "sites_fractional": [["Si", 0.975, 0.9812, 0.4421], ["Si", 0.2774, 0.2747, 0.4387], ["Si", 0.0219, 0.548, 0.4441], ["Si", 0.2432, 0.7601, 0.4477], ["Si", 0.4663, 0.9669, 0.4441], ["Si", 0.7217, 0.2513, 0.4425], ["Si", 0.4859, 0.4832, 0.4334], ["Si", 0.775, 0.7653, 0.4387], ["Si", 0.1182, 0.3818, 0.4006], ["Si", 0.3773, 0.1218, 0.3967], ["Si", 0.1231, 0.8785, 0.3972], ["Si", 0.3689, 0.6336, 0.3969], ["Si", 0.6213, 0.3706, 0.3896], ["Si", 0.8667, 0.1307, 0.3995], ["Si", 0.6232, 0.8758, 0.3986], ["Si", 0.881, 0.6292, 0.3922], ["Si", 0.9981, 0.2518, 0.3549], ["Si", 0.2484, 0.0013, 0.3527], ["Si", 0.0045, 0.7551, 0.3505], ["Si", 0.2477, 0.5006, 0.3535], ["Si", 0.4954, 0.2441, 0.3497], ["Si", 0.7483, 0.0016, 0.3537], ["Si", 0.5011, 0.7502, 0.3528], ["Si", 0.752, 0.5011, 0.3511], ["Si", 0.125, 0.125, 0.3076], ["Si", 0.375, 0.375, 0.3076], ["Si", 0.125, 0.625, 0.3076], ["Si", 0.375, 0.875, 0.3076], ["Si", 0.625, 0.125, 0.3076], ["Si", 0.875, 0.375, 0.3076], ["Si", 0.625, 0.625, 0.3076], ["Si", 0.875, 0.875, 0.3076], ["Si", 0.0, 0.0, 0.2636], ["Si", 0.25, 0.25, 0.2636], ["Si", 0.0, 0.5, 0.2636], ["Si", 0.25, 0.75, 0.2636], ["Si", 0.5, 0.0, 0.2636], ["Si", 0.75, 0.25, 0.2636], ["Si", 0.5, 0.5, 0.2636], ["Si", 0.75, 0.75, 0.2636], ["Si", 0.125, 0.375, 0.2197], ["Si", 0.375, 0.125, 0.2197], ["Si", 0.125, 0.875, 0.2197], ["Si", 0.375, 0.625, 0.2197], ["Si", 0.625, 0.375, 0.2197], ["Si", 0.875, 0.125, 0.2197], ["Si", 0.625, 0.875, 0.2197], ["Si", 0.875, 0.625, 0.2197], ["Si", 0.0, 0.25, 0.1758], ["Si", 0.25, 0.0, 0.1758], ["Si", 0.0, 0.75, 0.1758], ["Si", 0.25, 0.5, 0.1758], ["Si", 0.5, 0.25, 0.1758], ["Si", 0.75, 0.0, 0.1758], ["Si", 0.5, 0.75, 0.1758], ["Si", 0.75, 0.5, 0.1758], ["Si", 0.125, 0.125, 0.1318], ["Si", 0.375, 0.375, 0.1318], ["Si", 0.125, 0.625, 0.1318], ["Si", 0.375, 0.875, 0.1318], ["Si", 0.625, 0.125, 0.1318], ["Si", 0.875, 0.375, 0.1318], ["Si", 0.625, 0.625, 0.1318], ["Si", 0.875, 0.875, 0.1318], ["Si", 0.0076, 0.9965, 0.0868], ["Si", 0.2563, 0.2438, 0.0863], ["Si", 0.0055, 0.5015, 0.0891], ["Si", 0.2532, 0.7493, 0.0862], ["Si", 0.5046, 0.9995, 0.0862], ["Si", 0.7508, 0.2444, 0.087], ["Si", 0.5039, 0.4969, 0.0853], ["Si", 0.7518, 0.7459, 0.0874], ["Si", 0.1346, 0.3807, 0.0459], ["Si", 0.3829, 0.1209, 0.0394], ["Si", 0.1356, 0.8771, 0.0402], ["Si", 0.3917, 0.6377, 0.0401], ["Si", 0.6296, 0.3676, 0.0413], ["Si", 0.8818, 0.1211, 0.0435], ["Si", 0.6366, 0.8774, 0.0425], ["Si", 0.8809, 0.6202, 0.0448], ["Si", 0.9933, 0.2714, 0.0063], ["Si", 0.2835, 0.9774, 0.9918], ["Si", 0.9887, 0.762, 0.001], ["Si", 0.2594, 0.4477, 0.9865], ["Si", 0.4899, 0.2622, 0.9933], ["Si", 0.7873, 0.972, 0.9989], ["Si", 0.5015, 0.7749, 0.9955], ["Si", 0.7849, 0.4687, 0.001], ["O", 0.0169, 0.3958, 0.8696], ["Sn", 0.1723, 0.7765, 0.7729], ["O", 0.7953, 0.2747, 0.6339], ["O", 0.1046, 0.6291, 0.5572], ["Hf", 0.8536, 0.2985, 0.8584], ["O", 0.2736, 0.6552, 0.6206], ["O", 0.0961, 0.3576, 0.5339], ["O", 0.7375, 0.5198, 0.6452], ["O", 0.0853, 0.8778, 0.5723], ["O", 0.4686, 0.2308, 0.8232], ["O", 0.1656, 0.1246, 0.5667], ["O", 0.6139, 0.5749, 0.7318], ["O", 0.1825, 0.1241, 0.6709], ["Hf", 0.1192, 0.295, 0.9109], ["Hf", 0.0433, 0.0019, 0.6951], ["O", 0.726, 0.4353, 0.878], ["Hf", 0.6374, 0.6522, 0.6712], ["O", 0.5983, 0.6994, 0.8546], ["Sn", 0.3237, 0.7389, 0.6748], ["Sn", 0.381, 0.0086, 0.7133], ["O", 0.3447, 0.9151, 0.6011], ["Sn", 0.4133, 0.5102, 0.7412], ["O", 0.4889, 0.988, 0.4948], ["O", 0.1758, 0.326, 0.785], ["O", 0.4022, 0.1683, 0.5607], ["O", 0.3148, 0.1487, 0.7485], ["O", 0.2765, 0.5182, 0.83], ["Hf", 0.9969, 0.7438, 0.8958], ["O", 0.0331, 0.0303, 0.486], ["O", 0.5869, 0.7514, 0.6195], ["Hf", 0.0997, 0.486, 0.8165], ["Hf", 0.7384, 0.4807, 0.7673], ["Hf", 0.8816, 0.2034, 0.7559], ["O", 0.7252, 0.5294, 0.9598], ["O", 0.5544, 0.5195, 0.4778], ["O", 0.2438, 0.7812, 0.5], ["O", 0.2577, 0.2595, 0.8747], ["O", 0.0512, 0.6227, 0.7775], ["O", 0.7037, 0.1185, 0.7685], ["Hf", 0.1766, 0.2646, 0.7194], ["Hf", 0.8798, 0.7226, 0.7454], ["O", 0.8886, 0.8676, 0.9856], ["Hf", 0.3505, 0.4545, 0.6316], ["O", 0.8665, 0.5573, 0.7181], ["O", 0.0603, 0.1157, 0.7454], ["O", 0.55, 0.2172, 0.948], ["Hf", 0.2869, 0.1815, 0.816], ["O", 0.7363, 0.0171, 0.9526], ["Hf", 0.7409, 0.7931, 0.8363], ["O", 0.2804, 0.667, 0.7319], ["O", 0.1685, 0.0524, 0.8394], ["O", 0.6741, 0.9972, 0.6602], ["O", 0.2467, 0.0228, 0.9444], ["O", 0.3745, 0.3536, 0.9815], ["O", 0.0345, 0.6981, 0.9569], ["O", 0.7719, 0.8622, 0.7744], ["O", 0.4457, 0.5894, 0.6746], ["Sn", 0.5624, 0.1226, 0.531], ["O", 0.0984, 0.8977, 0.8963], ["O", 0.9433, 0.5385, 0.4875], ["O", 0.2596, 0.2181, 0.4855], ["Hf", 0.6761, 0.3934, 0.5967], ["O", 0.5985, 0.4284, 0.8031], ["O", 0.1369, 0.6409, 0.4465], ["O", 0.6756, 0.2077, 0.8671], ["O", 0.8822, 0.373, 0.7996], ["Sn", 0.465, 0.6018, 0.5362], ["O", 0.4636, 0.989, 0.909], ["Hf", 0.8795, 0.4144, 0.6749], ["Sn", 0.5648, 0.0708, 0.8094], ["Sn", 0.5274, 0.9231, 0.6244], ["Hf", 0.6473, 0.6117, 0.9085], ["O", 0.4366, 0.081, 0.657], ["O", 0.8906, 0.3671, 0.985], ["O", 0.2072, 0.4599, 0.9359], ["O", 0.9178, 0.8655, 0.8474], ["O", 0.9678, 0.1784, 0.8968], ["O", 0.8386, 0.4583, 0.5595], ["Sn", 0.0214, 0.0314, 0.5505], ["Sn", 0.0162, 0.48, 0.5694], ["O", 0.0006, 0.316, 0.7119], ["O", 0.3855, 0.8668, 0.9857], ["O", 0.7765, 0.3676, 0.4675], ["O", 0.3636, 0.8611, 0.4372], ["O", 0.3528, 0.457, 0.559], ["O", 0.8101, 0.7046, 0.8935], ["Hf", 0.291, 0.107, 0.6153], ["O", 0.9038, 0.1448, 0.8191], ["O", 0.8547, 0.0829, 0.5591], ["O", 0.6291, 0.5323, 0.5545], ["O", 0.2325, 0.9009, 0.6987], ["O", 0.3774, 0.3853, 0.4447], ["O", 0.103, 0.6206, 0.8685], ["O", 0.6263, 0.0209, 0.5809], ["O", 0.66, 0.9673, 0.8523], ["Hf", 0.2983, 0.943, 0.8861], ["O", 0.0188, 0.8344, 0.7269], ["O", 0.5563, 0.7187, 0.9516], ["O", 0.6331, 0.1622, 0.4693], ["O", 0.8725, 0.8743, 0.4515], ["O", 0.736, 0.6889, 0.4804], ["O", 0.6519, 0.2646, 0.5539], ["O", 0.7528, 0.7812, 0.6984], ["Hf", 0.6151, 0.0744, 0.9111], ["O", 0.3872, 0.015, 0.828], ["Sn", 0.2618, 0.293, 0.545], ["Hf", 0.0005, 0.0271, 0.8591], ["Hf", 0.756, 0.5158, 0.5041], ["O", 0.0923, 0.2302, 0.9699], ["O", 0.008, 0.457, 0.6323], ["Hf", 0.706, 0.9635, 0.7246], ["O", 0.5155, 0.3951, 0.6264], ["O", 0.3114, 0.5833, 0.9979], ["O", 0.5262, 0.9813, 0.752], ["O", 0.8022, 0.6397, 0.7984], ["O", 0.3194, 0.7614, 0.8857], ["O", 0.7688, 0.3348, 0.7259], ["O", 0.4745, 0.5035, 0.8934], ["Hf", 0.5608, 0.3662, 0.8589], ["Hf", 0.2167, 0.7636, 0.5636], ["O", 0.2825, 0.3951, 0.6911], ["Hf", 0.2986, 0.5849, 0.8876], ["Hf", 0.7942, 0.0929, 0.62], ["O", 0.4686, 0.8502, 0.6852], ["O", 0.8605, 0.0584, 0.712], ["O", 0.2667, 0.296, 0.6126], ["O", 0.9572, 0.0244, 0.6373]]}, "structure_after_r2scan": {"lattice_angstrom": [[10.88, 0.0, 0.0], [0.0, 10.88, 0.0], [0.0, 0.0, 30.949]], "sites_fractional": [["Si", 0.9646, 0.9897, 0.4445], ["Si", 0.2763, 0.272, 0.44], ["Si", 0.0316, 0.5539, 0.4459], ["Si", 0.2123, 0.7867, 0.4561], ["Si", 0.4525, 0.943, 0.4444], ["Si", 0.7116, 0.2544, 0.4458], ["Si", 0.4846, 0.4757, 0.4341], ["Si", 0.7739, 0.7675, 0.4413], ["Si", 0.1186, 0.3825, 0.4017], ["Si", 0.3729, 0.1136, 0.3984], ["Si", 0.1102, 0.8891, 0.3985], ["Si", 0.3892, 0.6119, 0.3883], ["Si", 0.6189, 0.3692, 0.3895], ["Si", 0.8578, 0.1361, 0.4021], ["Si", 0.6207, 0.8723, 0.3994], ["Si", 0.8819, 0.6311, 0.3943], ["Si", 0.9954, 0.252, 0.3561], ["Si", 0.2456, 0.9991, 0.353], ["Si", 0.0036, 0.7549, 0.3515], ["Si", 0.2423, 0.4957, 0.3522], ["Si", 0.4924, 0.2393, 0.3508], ["Si", 0.7466, 0.0019, 0.3549], ["Si", 0.5051, 0.7535, 0.3511], ["Si", 0.7531, 0.5014, 0.3521], ["Si", 0.125, 0.125, 0.3076], ["Si", 0.375, 0.375, 0.3076], ["Si", 0.125, 0.625, 0.3076], ["Si", 0.375, 0.875, 0.3076], ["Si", 0.625, 0.125, 0.3076], ["Si", 0.875, 0.375, 0.3076], ["Si", 0.625, 0.625, 0.3076], ["Si", 0.875, 0.875, 0.3076], ["Si", 0.0, 0.0, 0.2636], ["Si", 0.25, 0.25, 0.2636], ["Si", 0.0, 0.5, 0.2636], ["Si", 0.25, 0.75, 0.2636], ["Si", 0.5, 0.0, 0.2636], ["Si", 0.75, 0.25, 0.2636], ["Si", 0.5, 0.5, 0.2636], ["Si", 0.75, 0.75, 0.2636], ["Si", 0.125, 0.375, 0.2197], ["Si", 0.375, 0.125, 0.2197], ["Si", 0.125, 0.875, 0.2197], ["Si", 0.375, 0.625, 0.2197], ["Si", 0.625, 0.375, 0.2197], ["Si", 0.875, 0.125, 0.2197], ["Si", 0.625, 0.875, 0.2197], ["Si", 0.875, 0.625, 0.2197], ["Si", 0.0, 0.25, 0.1758], ["Si", 0.25, 0.0, 0.1758], ["Si", 0.0, 0.75, 0.1758], ["Si", 0.25, 0.5, 0.1758], ["Si", 0.5, 0.25, 0.1758], ["Si", 0.75, 0.0, 0.1758], ["Si", 0.5, 0.75, 0.1758], ["Si", 0.75, 0.5, 0.1758], ["Si", 0.125, 0.125, 0.1318], ["Si", 0.375, 0.375, 0.1318], ["Si", 0.125, 0.625, 0.1318], ["Si", 0.375, 0.875, 0.1318], ["Si", 0.625, 0.125, 0.1318], ["Si", 0.875, 0.375, 0.1318], ["Si", 0.625, 0.625, 0.1318], ["Si", 0.875, 0.875, 0.1318], ["Si", 0.0055, 0.9968, 0.0869], ["Si", 0.2546, 0.2447, 0.087], ["Si", 0.0044, 0.5018, 0.0892], ["Si", 0.2523, 0.7495, 0.0871], ["Si", 0.5023, 0.0005, 0.0866], ["Si", 0.7493, 0.2452, 0.0872], ["Si", 0.5031, 0.4964, 0.0859], ["Si", 0.7516, 0.7464, 0.088], ["Si", 0.1319, 0.3791, 0.0466], ["Si", 0.3781, 0.1211, 0.0403], ["Si", 0.1317, 0.8744, 0.0412], ["Si", 0.3878, 0.6356, 0.0424], ["Si", 0.6262, 0.3672, 0.0419], ["Si", 0.8774, 0.1206, 0.0437], ["Si", 0.6329, 0.8765, 0.0441], ["Si", 0.8782, 0.6204, 0.0453], ["Si", 0.9885, 0.2719, 0.0069], ["Si", 0.2781, 0.975, 0.9945], ["Si", 0.9839, 0.7624, 0.0017], ["Si", 0.2552, 0.4486, 0.9871], ["Si", 0.4849, 0.2619, 0.9951], ["Si", 0.7793, 0.9723, 0.9992], ["Si", 0.4971, 0.773, 0.9974], ["Si", 0.7792, 0.4714, 0.0023], ["O", 0.0001, 0.4009, 0.8684], ["Sn", 0.1537, 0.7853, 0.7685], ["O", 0.7853, 0.2829, 0.6347], ["O", 0.0851, 0.6425, 0.5585], ["Hf", 0.8372, 0.3009, 0.8576], ["O", 0.2579, 0.6563, 0.6209], ["O", 0.0879, 0.3652, 0.5351], ["O", 0.723, 0.5219, 0.6444], ["O", 0.071, 0.8892, 0.5846], ["O", 0.4495, 0.2402, 0.8208], ["O", 0.1493, 0.1279, 0.567], ["O", 0.5944, 0.5788, 0.7315], ["O", 0.162, 0.1269, 0.6694], ["Hf", 0.1026, 0.3031, 0.9105], ["Hf", 0.0183, 0.0085, 0.6917], ["O", 0.7082, 0.4355, 0.8793], ["Hf", 0.6223, 0.6525, 0.6712], ["O", 0.5854, 0.7047, 0.8568], ["Sn", 0.3099, 0.7414, 0.6745], ["Sn", 0.3642, 0.0093, 0.7138], ["O", 0.3282, 0.9111, 0.6034], ["Sn", 0.397, 0.5114, 0.7398], ["O", 0.4763, 0.9776, 0.4938], ["O", 0.1586, 0.3293, 0.7845], ["O", 0.3898, 0.1651, 0.5597], ["O", 0.2951, 0.1485, 0.7482], ["O", 0.261, 0.5194, 0.8301], ["Hf", 0.9845, 0.7487, 0.8956], ["O", 0.0265, 0.0293, 0.489], ["O", 0.5655, 0.7473, 0.6196], ["Hf", 0.0845, 0.4924, 0.8159], ["Hf", 0.7226, 0.4845, 0.7657], ["Hf", 0.8647, 0.2064, 0.7551], ["O", 0.7199, 0.5321, 0.9611], ["O", 0.5552, 0.5248, 0.476], ["O", 0.2093, 0.82, 0.5062], ["O", 0.2393, 0.26, 0.8752], ["O", 0.0342, 0.6309, 0.7778], ["O", 0.687, 0.1244, 0.7686], ["Hf", 0.1597, 0.2669, 0.7189], ["Hf", 0.8611, 0.7283, 0.7442], ["O", 0.8826, 0.8687, 0.9883], ["Hf", 0.3364, 0.457, 0.6311], ["O", 0.8475, 0.5638, 0.7168], ["O", 0.042, 0.1193, 0.7429], ["O", 0.545, 0.2136, 0.9506], ["Hf", 0.2693, 0.1857, 0.8154], ["O", 0.7255, 0.0128, 0.9528], ["Hf", 0.7267, 0.7956, 0.8359], ["O", 0.2609, 0.6679, 0.7306], ["O", 0.1539, 0.0538, 0.8382], ["O", 0.6564, 0.0064, 0.6586], ["O", 0.2368, 0.0174, 0.9474], ["O", 0.3732, 0.3581, 0.9833], ["O", 0.026, 0.7021, 0.9566], ["O", 0.7532, 0.8664, 0.7738], ["O", 0.4293, 0.591, 0.6743], ["Sn", 0.5476, 0.1139, 0.5316], ["O", 0.0831, 0.9053, 0.8971], ["O", 0.9453, 0.5441, 0.4876], ["O", 0.2445, 0.2166, 0.486], ["Hf", 0.6626, 0.3948, 0.5982], ["O", 0.5849, 0.4368, 0.8032], ["O", 0.1564, 0.6435, 0.4502], ["O", 0.6541, 0.2091, 0.8658], ["O", 0.8612, 0.3766, 0.7994], ["Sn", 0.4524, 0.5981, 0.5335], ["O", 0.451, 0.9882, 0.9121], ["Hf", 0.8675, 0.418, 0.6742], ["Sn", 0.5514, 0.0802, 0.8102], ["Sn", 0.5121, 0.9206, 0.6251], ["Hf", 0.6387, 0.6103, 0.9086], ["O", 0.4178, 0.0808, 0.6574], ["O", 0.886, 0.3697, 0.9876], ["O", 0.2001, 0.4627, 0.9371], ["O", 0.9018, 0.8707, 0.8482], ["O", 0.952, 0.1836, 0.8967], ["O", 0.8281, 0.4648, 0.5603], ["Sn", 0.0052, 0.0308, 0.5533], ["Sn", 0.0063, 0.4873, 0.57], ["O", 0.9861, 0.3239, 0.7127], ["O", 0.382, 0.8665, 0.9899], ["O", 0.7741, 0.3646, 0.4722], ["O", 0.3577, 0.8205, 0.441], ["O", 0.3413, 0.457, 0.5587], ["O", 0.7995, 0.7048, 0.8934], ["Hf", 0.273, 0.1069, 0.6159], ["O", 0.89, 0.1491, 0.8186], ["O", 0.8358, 0.0744, 0.5546], ["O", 0.6132, 0.5195, 0.5522], ["O", 0.217, 0.9018, 0.6982], ["O", 0.3778, 0.3804, 0.4491], ["O", 0.0897, 0.6239, 0.869], ["O", 0.6077, 0.9997, 0.5775], ["O", 0.6448, 0.9696, 0.8522], ["Hf", 0.285, 0.9472, 0.8871], ["O", 0.0002, 0.8395, 0.7246], ["O", 0.5485, 0.716, 0.9535], ["O", 0.617, 0.1727, 0.4738], ["O", 0.8674, 0.878, 0.4541], ["O", 0.7336, 0.6952, 0.4837], ["O", 0.649, 0.2312, 0.568], ["O", 0.732, 0.7861, 0.6979], ["Hf", 0.6025, 0.0718, 0.9113], ["O", 0.3764, 0.0249, 0.8312], ["Sn", 0.2497, 0.2915, 0.5451], ["Hf", 0.9866, 0.0315, 0.8589], ["Hf", 0.7518, 0.5199, 0.5043], ["O", 0.0832, 0.2325, 0.9691], ["O", 0.0001, 0.4632, 0.6327], ["Hf", 0.6859, 0.9678, 0.7236], ["O", 0.5026, 0.3987, 0.6274], ["O", 0.304, 0.5841, 0.0008], ["O", 0.5087, 0.9886, 0.7529], ["O", 0.7849, 0.6439, 0.7973], ["O", 0.3048, 0.7663, 0.887], ["O", 0.7539, 0.3391, 0.7249], ["O", 0.4595, 0.5068, 0.8936], ["Hf", 0.5424, 0.3712, 0.8576], ["Hf", 0.1982, 0.7753, 0.5692], ["O", 0.2689, 0.3954, 0.69], ["Hf", 0.2856, 0.5893, 0.887], ["Hf", 0.7618, 0.1056, 0.6131], ["O", 0.4552, 0.8512, 0.6868], ["O", 0.8422, 0.0579, 0.7136], ["O", 0.258, 0.2946, 0.6124], ["O", 0.9271, 0.0445, 0.6356]]}, "definitions": "The barrier for holes is the channel's valence edge less the insulator's, and that for electrons is the insulator's conduction edge less the channel's. By our own rule, the glass's valence edge passes over one filled level for every 20 anions, which in oxides usually puts it 0.2 to 0.7 eV under the highest, and with nitrogen can put it further. Its conduction edge passes over up to as many empty levels that are spread over fewer than ten atoms.", "run_times": ["r²SCAN and HSE06 on the channel's crystal in our DFT code (8 atoms): 26 s on 16 vCPUs (Intel Xeon).", "melt, quench and vibrations of the glass with PET-MAD, 6 runs (102 atoms): 1,607 to 2,035 s each on 4 vCPUs (AMD EPYC).", "r²SCAN relaxation of the glass in our DFT code, 6 runs (102 atoms): 215 to 489 s each on 16 vCPUs (AMD EPYC, Intel Xeon).", "levels of the glass in our DFT code, once with HSE06 and twice with dielectric-dependent PBE0, 6 runs (102 atoms): 404 to 1,233 s each on 16 vCPUs (AMD EPYC, Intel Xeon).", "melt and quench of the insulator on the channel with PET-MAD, 10 runs (215 atoms): 944 to 1,228 s each on 16 vCPUs (AMD EPYC).", "r²SCAN relaxation of the stack in our DFT code, 10 runs (215 atoms): 162 to 614 s each on 16 vCPUs (AMD EPYC, Intel Xeon)."]}